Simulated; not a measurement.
{"formula": "Ta6MoIr", "space_group": "I4/mmm", "property": "plasma frequency and Fermi velocity", "method": {"name": "r²SCAN", "program": "The DFT code and BoltzTraP2 26.3.1", "known_error": "In our tests on 28 metals, its plasma frequencies missed the measured ones by 13% in the median and were mostly too high, most of all in the magnets Fe and FeSn, at 1.7 and 2.6 times the measured."}, "notes": ["BoltzTraP2 interpolated the bands from 338 irreducible k-points. The sums over the Fermi surface are at 300 K, without spin–orbit coupling. The plasma frequency is Drude's, unscreened. All electrons are taken to have one mean free path λ, which isn't calculated. Correlations that make electrons heavier are left out."], "structure": {"cell": {"a": 4.549, "c": 13.212}, "sites": [["Ta", "4e", 0, 0, 0.2485], ["Ta", "8g", 0, 0.5, 0.1213], ["Mo", "2a", 0, 0, 0], ["Ir", "2b", 0, 0, 0.5]], "relaxed_in": "r²SCAN", "starting_structure": "a calculated one from the Alexandria database"}, "values": {"plasma_frequency_eV": 5.73, "rms_fermi_velocity_1e5_m_per_s": 6.8, "resistivity_times_mean_free_path_1e-16_ohm_m2": 10.9, "lowest_plasma_frequency_eV": 4.39, "highest_plasma_frequency_eV": 6.29, "resistivity_times_mean_free_path_along_best_axis_1e-16_ohm_m2": 9.02, "resistivity_times_mean_free_path_along_worst_axis_1e-16_ohm_m2": 18.6}, "ground_state": {"method": "r²SCAN", "program": "dft", "energy_above_hull_meV_per_atom": 17, "magnetic_order": "none"}, "notes_on_the_results": {"notes": ["The plasma frequency is 6.29 eV in the ab plane and 4.39 along c, with a root mean square of 5.73. On their own k-mesh, these sums have 0.46 states per eV and atom at the Fermi level.", "The resistivity times λ is 9.02 × 10⁻¹⁶ Ω m² in the ab plane and 18.6 along c, with a harmonic mean of 10.9."]}, "run_times": {"this_property": ["r²SCAN single point with band energies, 2 runs (8 atoms, 400 k-points): 14 s (bands at 65 k-points) and 21 s (bands at 153 k-points) on 4 vCPUs (AMD EPYC).", "r²SCAN single point with band energies, 3 runs (8 atoms, 400 k-points): from 9 s (bands at 338 k-points) to 15 s (bands at 320 k-points) on 16 vCPUs (AMD EPYC), summing to 36 s.", "BoltzTraP2, band interpolation and Boltzmann transport, 3 runs (8 atoms, 9 bands): from 13 s (338 irreducible k-points) to 16 s (65 irreducible k-points) on 4 vCPUs (AMD EPYC), summing to 44 s.", "Together these used 15 vCPU-minutes."]}}